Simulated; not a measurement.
{"formula": "Sb2TeSe2", "space_group": "R3m", "property": "point defect", "of": {"defect": "Te on Sb's site", "site": ["Sb", "3a", 0, 0, 0]}, "method": {"name": "r²SCAN+rVV10 supercell at one k-point, searched from several starting structures in PBEsol, corrected for its size, and set against HSE06's band edges", "program": "VASP 6.6.1, with our DFT code for the band edges and the permittivity, and pydefect 0.10.1 for the correction", "known_error": "This sort of defect wasn't checked systematically, but donors' levels deeper than 0.1 eV were 0.4 eV from measured ones on average, and anion vacancies' 0.6 eV; formation energies were 0.5 eV off for Schottky and Frenkel pairs, nearly all in halides, and a like calculation of neutral oxygen vacancies was 0.8 eV off."}, "notes": ["A DX centre isn't ruled out, since the search has missed that deep state of charge −1 in other such donors. Only the nearest neighbours are listed, so longer bonds may be left out.", "The remaining notes are on the crystal's structure and ground state.", "The ground state's two gaps alone don't show whether spin–orbit coupling has inverted the bands.", "Without spin–orbit coupling, a narrow gap in r²SCAN+rVV10 of a compound of Sb, Te, Hg or Tl can be too wide as well as too narrow.", "With spin–orbit coupling a gap in r²SCAN+rVV10 is usually too narrow, unless the bands are inverted, so it needn't be nearer the real one than the gap without."], "caution": "Some of these results are doubtful; see the notes after them.", "structure": {"cell": {"a": 4.116, "c": 29.679}, "sites": [["Sb", "3a", 0, 0, 0], ["Sb", "3a", 0, 0, 0.2097], ["Te", "3a", 0, 0, 0.3928], ["Se", "3a", 0, 0, 0.6041], ["Se", "3a", 0, 0, 0.8258]], "relaxed_in": "r²SCAN+rVV10", "starting_structure": "a calculated one from the Materials Project"}, "values": {"host_band_gap_eV": 0.64, "stable_charges": [1, 0], "transition_levels": [{"charges": "+1/0", "above_valence_band_eV": 0.64, "below_conduction_band_eV": 0.0, "kind": "shallow donor"}], "formation_energy_with_fermi_level_at_valence_band_top_eV": {"+1": 0.23, "0": 0.87}, "formation_energy_with_fermi_level_in_mid_gap_eV": 0.55, "growth_for_these_energies": {"favours_the_defect": "most", "chemical_potentials_from_elements_at_0_K_eV": {"Te": 0.0, "Sb": -0.36}, "in_equilibrium_with": ["the phases into which the crystal would decompose, in its place", "elemental Te", "solid Sb₂Se₃ from the Materials Project"]}, "opposite_growth": {"chemical_potentials_from_elements_at_0_K_eV": {"Te": -0.24, "Sb": 0.0}, "in_equilibrium_with": ["the phases into which the crystal would decompose, in its place", "elemental Sb", "solid Sb₂Se₃ from the Materials Project"], "adds_to_formation_energy_eV": 0.61}}, "ground_state": {"method": "r²SCAN+rVV10", "program": "our DFT code", "energy_above_hull_meV_per_atom": 9, "magnetic_order": "none"}, "notes_on_the_results": {"notes": ["Charges from +1 to −1 were calculated, in a supercell of 50 atoms whose images lie 10.9 Å apart. There, at one mean-value k-point, away from Γ, VASP relaxed nine defect structures with PBEsol, and then, with r²SCAN+rVV10, the best at each charge that the defect held. A relaxation stops, often at its first step in the second functional, once it is predicted to gain under 4 meV more in the first or 8 meV in the second, and that gain is counted. One that runs out of steps may have up to 50 meV left. The size correction (after Kumagai and Oba) uses a static permittivity of 21 to 189 by axis. Of two sites it is on the one that is lowest at a charge of +1, by 0.18 eV in PBEsol. Its other charges were started only there, and on another site its levels may differ.", "Aligned by the mean electrostatic potential, HSE06's valence-band top lies 0.07 eV below r²SCAN+rVV10's, and its conduction-band bottom 0.03 eV above r²SCAN+rVV10's, whose gap is 0.54 eV with the supercell's settings. These values leave out spin–orbit coupling, which narrows the ground state's gap by 0.33 eV. Unless it is said below, a deep level stays put while those edges move, so its depth changes by that edge's shift.", "The level (+1/0) is shallow: no deeper state of its electron was found by a search that began in PBEsol, and a hydrogen-like model with a calculated band mass of 0.84 free-electron masses binds it by under 0.01 eV.", "At a charge of +1, it has 3 Te at 2.96 Å and 3 Se at 2.97 to 3.00 Å, where Sb had 3 Te at 2.96 Å and 3 Se at 3.02 Å.", "These energies put the crystal 9 meV per atom above its competing phases of other formulas, which is within the functional's error, so it is taken as level with them, which narrows the chemical potentials' range or fixes them.", "The remaining notes are on the crystal's structure and ground state.", "Learned potentials relaxed some other structures of this formula and put them higher, and DFT didn't calculate them, so one may still be lower."]}, "run_times": {"this_property": ["Our DFT code, r²SCAN single point, 2 runs (5 atoms): 7 s (100 k-points) and 10 s (338 k-points) on 4 vCPUs (AMD EPYC).", "Our DFT code, r²SCAN single point with band energies, 4 runs (5 atoms): from 7 s (144 k-points, bands at 4 k-points) to 17 s (200 k-points, bands at 104 k-points) on 4 vCPUs (AMD EPYC), summing to 45 s.", "Our DFT code, HSE06 single point with band energies (5 atoms, 121 k-points, bands at 8 k-points): 1.9 min on 16 vCPUs (AMD EPYC).", "Our DFT code, r²SCAN DFPT Γ-point phonons, permittivity and Born charges with their ground state (5 atoms, 338 k-points, 3,267-point k-mesh for the density and further k-points of its own for the field's response): 74 s on 16 vCPUs (AMD EPYC).", "pydefect, finite-size charge corrections, 8 runs: 2 to 4 s each on 4 vCPUs, summing to 27 s.", "Its runs, timed or not, include those on the perfect crystal, and any on an element, but not those behind its hull of competing phases."]}}